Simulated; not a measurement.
{"formula": "Rb3CmO4", "space_group": "P2/c", "property": "band gap", "method": {"name": "HSE06, without phonons or spin–orbit coupling, but for the values that name the coupling", "program": "dft", "known_error": "We have no test on such magnets, and in our tests on four magnetic dioxides of actinides HSE06 missed the measured gap by 0.3 eV on average."}, "notes": ["That is with the moments along c, and is only an estimate, since a magnet's band edges may be other states in the two methods.", "Coordinates of k are in the reciprocal axes of the conventional cell.", "The remaining notes are on the crystal's structure and ground state.", "Nearly all the compounds of Cm from which the hull is built are copies of like elements' compounds, so a missing competing phase is likelier than usual.", "A partly filled 5f shell has several states in r²SCAN, and a calculation can end in one that is up to 0.1 eV per atom above the lowest, with another gap and another ranking of the magnetic orders.", "The ground state's moments on curium are the spins alone, without the orbital moments that spin–orbit coupling brings. The real moments on curium, and their order, may be quite different, or they may vanish.", "r²SCAN puts the filled 5f levels of curium too high and the empty ones too low, so the real gap may be much wider than r²SCAN's, as it was by 1.5 to 2 eV in our tests of three dioxides.", "r²SCAN can choose the wrong magnetic order, or give one to a crystal that really has none."], "caution": "The crystal's structure or ground state is in some doubt; see the notes after the results.", "structure": {"cell": {"a": 6.898, "b": 7.736, "c": 6.38, "beta": 109.58}, "sites": [["Rb", "2e", 0, 0.1154, 0.25], ["Rb", "2e", 0, 0.6405, 0.25], ["Rb", "2f", 0.5, 0.3862, 0.25], ["Cm", "2f", 0.5, 0.8929, 0.25], ["O", "4g", 0.3002, 0.2966, 0.576], ["O", "4g", 0.3239, 0.0829, 0.0238]], "relaxed_in": "r²SCAN", "starting_structure": "a guess, made by putting other elements into another crystal's structure, with its cell estimated from like compounds, by learned potentials and a fit to DFT's volumes"}, "values": {"band_gap_eV": 1.73, "gap_type": "direct", "valence_top_at": "zone-boundary point k = (0, 0.5, 0)", "conduction_bottom_at": "zone-boundary point k = (0, 0.5, 0)", "least_direct_gap_eV": 1.73, "band_gap_with_spin_orbit_eV": 1.79}, "ground_state": {"method": "r²SCAN", "program": "dft", "energy_above_hull_meV_per_atom": 0, "band_gap_eV": 0.58, "band_gap_with_spin_orbit_eV": 0.64, "magnetic_order": "ferromagnetic", "kind_of_order_is_decided_in_this_method": false}, "notes_on_the_results": {"notes": ["Both edges belong to the majority spin.", "The gap with spin–orbit coupling is HSE06's, plus the 0.06 eV that the coupling adds to the gap in r²SCAN on this structure.", "The coupling changes the ground state's gap by at most a third, and on average narrows its direct gaps by under a third of the least one, so the bands are taken not to be inverted by it.", "The remaining notes are on the crystal's structure and ground state.", "The magnetic order is undecided, since the lowest states are too close to rank with confidence.", "The gap depends on the order: in r²SCAN and on the same k-points, another state, with opposed spins and no net moment, has a gap that is 0.06 eV wider."]}, "run_times": {"this_property": ["HSE06 single point with band energies (16 atoms, 24 k-points, bands at 5 k-points, spin-polarised): 4.3 min on 16 vCPUs (Intel Xeon).", "PBEsol+U single point, 6 runs (16 atoms, 8 k-points, spin-polarised): 11 to 26 s each on 4 vCPUs (Intel Xeon), summing to 1.9 min.", "PBEsol+U search for the lowest filling of the orbitals (16 atoms, 8 k-points, spin-polarised, light settings): 13 s on 4 vCPUs (Intel Xeon).", "HSE06 single point (16 atoms, 24 k-points, spin-polarised): 2.5 min on 16 vCPUs (Intel Xeon).", "Together these used 2.0 vCPU-hours."]}}